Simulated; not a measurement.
{"formula": "Ba2Au3Zn6", "space_group": "P-62m", "property": "plasma frequency and Fermi velocity", "method": {"name": "r²SCAN", "program": "The DFT code and BoltzTraP2 26.3.1", "known_error": "In our tests on 28 metals, its plasma frequencies missed the measured ones by 13% in the median and were mostly too high, most of all in the magnets Fe and FeSn, at 1.7 and 2.6 times the measured."}, "notes": ["BoltzTraP2 interpolated the bands from 480 irreducible k-points. The sums over the Fermi surface are at 300 K, without spin–orbit coupling. The plasma frequency is Drude's, unscreened. All electrons are taken to have one mean free path λ, which isn't calculated. Correlations that make electrons heavier are left out."], "structure": {"cell": {"a": 8.05, "c": 4.342}, "sites": [["Ba", "2c", "1/3", "2/3", 0], ["Au", "3g", 0.3727, 0, 0.5], ["Zn", "3f", 0.1815, 0, 0], ["Zn", "3g", 0.7199, 0, 0.5]], "relaxed_in": "r²SCAN", "starting_structure": "a calculated one from the Alexandria database"}, "values": {"plasma_frequency_eV": 4.17, "rms_fermi_velocity_1e5_m_per_s": 5.57, "resistivity_times_mean_free_path_1e-16_ohm_m2": 17.6, "lowest_plasma_frequency_eV": 3.68, "highest_plasma_frequency_eV": 5.02, "resistivity_times_mean_free_path_along_best_axis_1e-16_ohm_m2": 12.1, "resistivity_times_mean_free_path_along_worst_axis_1e-16_ohm_m2": 22.7}, "ground_state": {"method": "r²SCAN", "program": "dft", "energy_above_hull_meV_per_atom": 85, "magnetic_order": "none"}, "notes_on_the_results": {"notes": ["The plasma frequency is 3.68 eV in the ab plane and 5.02 along c, with a root mean square of 4.17. On their own k-mesh, these sums have 0.48 states per eV and atom at the Fermi level.", "The resistivity times λ is 22.7 × 10⁻¹⁶ Ω m² in the ab plane and 12.1 along c, with a harmonic mean of 17.6."]}, "run_times": {"this_property": ["r²SCAN single point with band energies (11 atoms, 225 k-points, bands at 42 k-points): 28 s on 4 vCPUs (AMD EPYC).", "r²SCAN single point with band energies, 6 runs (11 atoms, 225 k-points): from 15 s (bands at 80 k-points) to 35 s (bands at 209 k-points) on 16 vCPUs (AMD EPYC), summing to 2.5 min.", "BoltzTraP2, band interpolation and Boltzmann transport, 4 runs (11 atoms, 7 bands): from 5 s (42 irreducible k-points) to 8 s (480 irreducible k-points) on 4 vCPUs (AMD EPYC), summing to 28 s.", "Together these used 43 vCPU-minutes."]}}